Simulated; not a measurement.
{"formula": "Sr3Pt3Si", "space_group": "C2/m", "property": "electric field gradients and quadrupole couplings", "method": {"name": "r²SCAN", "program": "dft", "known_error": "These runs use's own PAW data, which differ from the ground state's."}, "notes": ["The gradients are for atoms at rest. Vzz is the tensor's principal value of largest size. A coupling is the size of eQVzz/h, for the isotope's tabulated quadrupole moment Q (Stone, IAEA, INDC(NDS)-0833, 2021). A site's number counts its element's sites in the structure's order.", "Spin–orbit coupling is left out, which can move the gradients at and beside Pt. In our tests it moved some heavy elements' by next to nothing, and Bi's in Bi₂Se₃ by over half."], "caution": "Some of these results are doubtful; see the notes after them.", "values": {"sites": {"Sr1": {"Vzz_1e21_V_per_m2": 6.16, "asymmetry": 0.22, "isotope": "87Sr", "quadrupole_coupling_size_MHz": 45.5, "highest_NQR_line_MHz": 7.55}, "Sr2": {"Vzz_1e21_V_per_m2": -2.21, "asymmetry": 0.88, "isotope": "87Sr", "quadrupole_coupling_size_MHz": 16.3, "highest_NQR_line_MHz": 2.54}, "Sr3": {"Vzz_1e21_V_per_m2": 2.68, "asymmetry": 0.04, "isotope": "87Sr", "quadrupole_coupling_size_MHz": 19.7, "highest_NQR_line_MHz": 3.29}, "Pt1": {"Vzz_1e21_V_per_m2": 25.3, "asymmetry": 0.84, "Vzz_axis": "at 68° to its shortest bond (to Si)"}, "Pt2": {"Vzz_1e21_V_per_m2": 20.2, "asymmetry": 0.53, "Vzz_axis": "along b"}, "Pt3": {"Vzz_1e21_V_per_m2": 21.6, "asymmetry": 0.8, "Vzz_axis": "along b"}, "Si": {"Vzz_1e21_V_per_m2": 2.67, "asymmetry": 0.64}}}, "structure": {"cell": {"a": 11.326, "b": 4.342, "c": 15.155, "beta": 109.59}, "sites": [["Sr", "4i", 0.0101, 0, 0.3836], ["Sr", "4i", 0.1033, 0, 0.9243], ["Sr", "4i", 0.242, 0, 0.2235], ["Pt", "4i", 0.2971, 0, 0.4553], ["Pt", "4i", 0.3933, 0, 0.9216], ["Pt", "4i", 0.4405, 0, 0.7535], ["Si", "4i", 0.2718, 0, 0.6083]], "relaxed_in": "r²SCAN", "starting_structure": "a calculated one from the Alexandria database"}, "ground_state": {"method": "r²SCAN", "program": "dft", "energy_above_hull_meV_per_atom": 53, "magnetic_order": "none"}, "notes_on_the_results": {"notes": ["By Löwdin's projections in the DFT code, Pt1's d orbitals hold 9.02 electrons, and dxy + dx²−y² − (dxz + dyz)/2 − dz² is −0.21, with z along the axis of Vzz; Pt2's d orbitals hold 9.20 electrons, and dxy + dx²−y² − (dxz + dyz)/2 − dz² is −0.04, with z along the axis of Vzz; Pt3's d orbitals hold 9.15 electrons, and dxy + dx²−y² − (dxz + dyz)/2 − dz² is −0.11, with z along the axis of Vzz. These counts move charge from anions to cations, so they compare only between sites with like neighbours, and to about 0.03 electron. A positive imbalance makes Vzz more positive, but uneven p orbitals, which aren't counted, often outweigh it.", "The gradient at Pt1, Pt2 and Pt3 is what is left of large parts that cancel.", "At Sr1, Sr2, Sr3 and Si, a coarser mesh of k-points may change the gradient by up to a quarter, or by 0.04 × 10²¹ V/m² where it is small.", "We haven't compared a gradient at Pt1, Pt2 and Pt3 with measurement, so the known error doesn't cover it.", "Where the asymmetry is near 1, Vzz's sign and axis say little."]}, "run_times": {"this_property": ["r²SCAN single point with electric field gradients (14 atoms, 576 k-points): 64 s on 16 vCPUs (Intel Xeon).", "r²SCAN single point with electric field gradients on a coarser k-mesh as a check (14 atoms, 288 k-points): 2.4 min on 4 vCPUs (Intel Xeon).", "r²SCAN single point (14 atoms, 288 k-points): 27 s on 16 vCPUs (AMD EPYC).", "Together these used 34 vCPU-minutes."]}}